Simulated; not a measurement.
{"formula": "Ti4GeSi", "space_group": "P4/mcc", "property": "relaxed structure and formation energy", "method": {"name": "r²SCAN", "program": "dft", "known_error": "On alloys and other crystals with few anions or none in our tests, it missed measured formation enthalpies by 0.05 eV per atom and volumes by 1.5% on average. Its competing phases and elements may have used any of our builds. Put on one zero, their energies agreed within 0.13 meV per atom in nine of ten, but about one magnetic run in fifty ended in another state."}, "notes": ["A learned potential took the relaxation's first steps, and DFT finished it. No distortion of lower symmetry was looked for, except any that an order of spins or orbitals brings, so the crystal may be unstable against one.", "The hull is built from a list of measured and predicted phases of these elements, in the same method. Most of those were relaxed by a learned potential and then loosely by DFT, which in a few left the potential's cell as it was.", "In our tests the cohesive energies of 22 transition metals missed by 0.4 eV per atom on average, and a compound carries its elements' errors in proportion.", "The states at the Fermi level are averaged over about 0.1 eV.", "The formation energy is relative to ω-Ti (lower in r²SCAN than its usual form), diamond Ge and diamond Si.", "Our list of phases has no other structure of this formula, so none was compared."], "values": {"formation_energy_eV_per_atom": -0.661, "energy_above_hull_meV_per_atom": 44, "cohesive_energy_eV_per_atom": 5.21, "band_gap_eV": 0.0, "states_at_fermi_level_per_eV_per_atom": 0.43, "unenhanced_sommerfeld_coefficient_mJ_per_K2_per_mol_of_atoms": 1.02, "density_g_per_cm3": 5.12, "volume_Å3_per_atom": 15.78, "magnetic_order": "none", "dimensions_of_bonding": 3, "is_polar": false, "nearest_neighbours_Å": {"Ge–Ge": 2.5, "Si–Si": 2.5, "Ti–Si": 2.63}, "neighbours": {"Ti": "2 Si at 2.63 Å, 11 Ti (1 at 2.66 and 10 at 3.02 to 3.34 Å) and 2 Ge at 2.67 Å", "Ge": "2 Ge at 2.50 Å and 8 Ti at 2.67 Å", "Si": "2 Si at 2.50 Å and 8 Ti at 2.63 Å"}, "lowest_mixture_of_other_formulas": [{"formula": "Ti6Ge2Si", "space_group": "P-62m", "share_of_atoms": 0.75, "formation_energy_eV_per_atom": -0.703, "structure_is_from": "OQMD"}, {"formula": "Ti2Si", "space_group": "I4/mcm", "share_of_atoms": 0.25, "formation_energy_eV_per_atom": -0.714, "structure_is_by_analogy": true}], "energy_above_that_mixture_meV_per_atom": 44}, "structure": {"cell": {"a": 6.158, "c": 4.994}, "sites": [["Ti", "8m", 0.156, 0.3503, 0], ["Ge", "2a", 0, 0, 0.25], ["Si", "2c", 0.5, 0.5, 0.25]], "relaxed_in": "r²SCAN", "before_relaxation": {"source": "a calculated one from the Alexandria database", "space_group": "P4/mcc", "cell": {"a": 6.177, "c": 5.017}, "sites": [["Ti", "8m", 0.1564, 0.3512, 0], ["Ge", "2a", 0, 0, 0.25], ["Si", "2c", 0.5, 0.5, 0.25]]}}, "notes_on_the_results": {"notes": ["No lower state came from starting with parallel spins."]}, "run_times": {"relaxation_and_ground_state": ["The learned potential PET-MAD, first guess at the structure, which DFT may not use (12 atoms): 12 s on 4 vCPUs (AMD EPYC).", "r²SCAN single point, 5 runs (12 atoms): from 7 s (160 k-points, light settings) to 15 s (160 k-points, spin-polarised, light settings) on 4 vCPUs (AMD EPYC), summing to 62 s.", "r²SCAN relaxation (12 atoms, 180 k-points, 6 steps): 9 s on 16 vCPUs (AMD EPYC).", "r²SCAN single point with band energies (12 atoms, 250 k-points, bands at 138 k-points): 11 s on 16 vCPUs (AMD EPYC).", "Together these used 10 vCPU-minutes."]}}